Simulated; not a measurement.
{"material": "ZrVSi on InAlAs₂(110)", "family": "metallic compounds on III–V and II–VI semiconductors", "design": {"semiconductor": "InAlAs2", "face": "(110)", "contact": "ZrVSi"}, "name": "ZrVSi on InAlAs₂(110)", "semiconductor": "InAlAs2", "semiconductor_face": "(110)", "contact": "ZrVSi", "contact_structure": "relaxed from COD 9008332", "contact_space_group": "P4/nmm", "spin": "none, so any magnetic order is left out", "terminating_element": null, "segregated_element": null, "method": "Periodic cells of alternating semiconductor and contact, each with two interfaces and its own orientation of the contact, which takes the strain. The learned potential PET-MAD chose each cell's endings and arrangement. Our DFT code then relaxed all but the semiconductor's middle in r²SCAN (PAW, 480 eV). A barrier joins r²SCAN's Fermi level to the bulk's HSE06 band edges through the electrostatic potential in that middle, with spin–orbit coupling in the valence edge. It and the interface energy are means of the cell's two interfaces. The interface energy is against the bulk semiconductor and the strained contact, whose strain energy is the learned potential's, at the chemical potentials given, which are in the middle of any range that is left free, and against the pure element for any added atoms. That with no reservoir has each cell at the potentials that favour it least, of those that the two crystals allow with the difference between the two mixed elements held as given. A relaxation has settled once its forces are under 0.12 eV/Å and the next step promises under 0.03 eV, or once they are under 0.35 eV/Å and two steps have gained under 0.03 eV.", "check_against_measurements": {"summary": "This method failed its comparison with measurements on such contacts. Against 47 published barriers of cleanly laid contacts on III–V crystals, nearly all pure metals and two on an antimony-covered face, it was 0.30 eV off (root mean square), and 0.19 eV too low on average. The difference between two contacts on one crystal was 0.22 eV off, which is worse than the 0.17 eV of predicting none, though the difference between two semiconductors under one metal did beat that. These compounds, the ordered alloys and interface energies are unchecked. So these values are this method's, and aren't known to be a real contact's.", "properties": {}}, "notes": ["arsenic's chemical potential is against its layers as r²SCAN relaxed them, which lie much further apart than in grey arsenic", "every interface is clean and at 0 K; the search lets the outer 3 to 4 Å of each crystal mix, which for a reactive metal can take up most or all of the contact, as that may be only 11 Å thick", "the search is short and can miss the lowest arrangement, and the barriers have no image lowering or band bending", "the k-mesh is shifted to leave out the zone's centre, so states at a band's very edge aren't sampled; a negative barrier means that the Fermi level lies in the band, and its size is rough", "VASP supplied the band edges' small steps from the k-mesh to the true extrema, and the spin–orbit shift", "the two mixed elements' chemical potentials differ as the energies of formation of InAs and AlAs do, or as nearly as the contact allows", "InAlAs₂ is an ordered crystal, which stands for the alloy with equal parts"], "caution": "Some of these results are doubtful; see the notes after them.", "electron_barrier_eV": 0.54, "hole_barrier_eV": 0.82, "hse06_band_gap_eV": 1.36, "interface_energy_J_per_m2": 0.95, "interface_energy_with_no_reservoir_J_per_m2": 2.11, "values_are": "means over the cells", "cells_without_a_result": 0, "barrier_standard_error_eV": 0.14, "barrier_standard_error_is": "from the 0.14 eV by which such a contact's cells usually scatter", "chemical_potentials_against_the_elements_eV": {"In": -0.37, "Al": -0.85, "As": -0.37, "Zr": -0.81, "V": -0.81, "Si": -0.81}, "cells": [{"contact_face": "(101)", "contact_strains_percent": [7.0, 2.5], "area_angstrom2": 98.1, "formula": "Al24As51In26Si24V23Zr32", "electron_barrier_eV": 0.54, "hole_barrier_eV": 0.82, "interface_energy_J_per_m2": 0.95, "rough_electron_barriers_at_the_semiconductors_upper_and_lower_faces_from_the_field_in_its_middle_eV": [0.43, 0.64], "k_mesh": [4, 2, 1], "largest_force_eV_per_angstrom": 0.096, "relaxation_settled": true, "thickest_mixed_layer_angstrom": 1.8, "contact_atoms": 79, "contact_atoms_over_3.6_angstrom_from_the_semiconductors": 49, "structure_from_the_learned_potential": {"lattice_angstrom": [[8.311, 0.0, 0.0], [0.0, 11.803, 0.0], [-1.211, -0.195, 40.264]], "species": ["Zr", "Zr", "Zr", "V", "V", "V", "Si", "Si", "Si", "Si", "Si", "Si", "V", "V", "V", "Zr", "Zr", "Zr", "Zr", "Zr", "Zr", "In", "Zr", "In", "As", "As", "As", "As", "In", "In", "As", "As", "Al", "As", "Al", "Al", "Al", "As", "As", "As", "In", "As", "As", "In", "In", "In", "Al", "Al", "Al", "Al", "As", "As", "As", "As", "As", "As", "As", "As", "In", "In", "In", "In", "Al", "As", "Al", "As", "Al", "As", "Al", "As", "As", "As", "As", "As", "In", "In", "In", "In", "Al", "As", "Al", "As", "Al", "As", "Al", "As", "As", "As", "As", "As", "In", "In", "In", "In", "Al", "As", "Al", "As", "Al", "As", "Al", "As", "As", "As", "As", "As", "In", "In", "In", "In", "Al", "Al", "Al", "Al", "As", "As", "As", "As", "As", "As", "As", "In", "Zr", "Zr", "Zr", "Zr", "Zr", "Zr", "Zr", "In", "V", "V", "Si", "Si", "Si", "Si", "Si", "Si", "V", "V", "V", "Zr", "Zr", "Zr", "Zr", "Zr", "Zr", "V", "V", "V", "Si", "Si", "Si", "Si", "Si", "Si", "V", "V", "V", "Zr", "Zr", "Zr", "Zr", "Zr", "Zr", "V", "V", "V", "Si", "Si", "Si", "Si", "Si", "Si", "V", "V", "V", "Zr", "Zr", "Zr"], "cartesian_positions_angstrom": [[3.246, 0.345, -18.212], [3.25, 8.237, -18.201], [3.248, 4.347, -18.213], [0.109, 4.343, -17.809], [0.062, 8.249, -17.758], [0.072, 0.323, -17.742], [5.923, 4.367, -17.031], [5.893, 8.224, -16.995], [1.685, 2.324, -17.068], [1.681, 6.338, -17.007], [1.678, 10.148, -16.979], [5.916, 0.363, -16.93], [7.536, 2.326, -16.452], [7.51, 6.332, -16.283], [7.516, 10.166, -16.184], [4.294, 10.197, -15.84], [4.285, 6.255, -15.788], [4.316, 2.423, -15.814], [1.567, 4.33, -15.263], [1.577, 0.339, -15.208], [1.38, 8.233, -14.984], [6.61, 3.865, -14.354], [6.648, 0.539, -14.254], [6.316, 8.429, -14.175], [3.99, 0.407, -14.017], [8.288, 5.897, -13.835], [3.971, 4.562, -13.65], [0.184, 10.373, -13.595], [1.978, 2.565, -13.097], [3.482, 9.445, -13.024], [6.34, 1.272, -11.574], [2.119, 7.428, -11.624], [4.093, 5.912, -11.509], [6.071, 7.454, -11.565], [4.242, 11.656, -11.378], [8.228, 6.283, -11.412], [8.317, 11.65, -11.301], [2.123, 1.124, -11.015], [8.291, 4.648, -9.495], [4.175, 4.56, -9.422], [6.263, 2.944, -9.493], [8.307, 10.316, -9.272], [4.181, 10.464, -9.22], [2.149, 8.826, -9.358], [6.173, 8.819, -9.314], [2.048, 3.041, -9.239], [8.309, 5.881, -7.295], [4.164, 5.868, -7.284], [8.3, 11.792, -7.273], [4.173, 11.851, -7.224], [6.256, 1.398, -7.335], [2.087, 7.21, -7.29], [6.232, 7.206, -7.264], [2.061, 1.357, -7.234], [8.311, 10.455, -5.194], [8.311, 4.554, -5.194], [4.156, 10.455, -5.194], [4.156, 4.554, -5.194], [6.233, 8.852, -5.194], [6.233, 2.951, -5.194], [2.078, 8.852, -5.194], [2.078, 2.951, -5.194], [8.311, 0.0, -3.117], [6.233, 7.249, -3.117], [8.311, 5.901, -3.117], [6.233, 1.348, -3.117], [4.156, 0.0, -3.117], [2.078, 7.249, -3.117], [4.156, 5.901, -3.117], [2.078, 1.348, -3.117], [8.311, 10.455, -1.039], [8.311, 4.554, -1.039], [4.156, 10.455, -1.039], [4.156, 4.554, -1.039], [6.233, 8.852, -1.039], [6.233, 2.951, -1.039], [2.078, 8.852, -1.039], [2.078, 2.951, -1.039], [8.311, 0.0, 1.039], [6.233, 7.249, 1.039], [8.311, 5.901, 1.039], [6.233, 1.348, 1.039], [4.156, 0.0, 1.039], [2.078, 7.249, 1.039], [4.156, 5.901, 1.039], [2.078, 1.348, 1.039], [8.311, 10.455, 3.117], [8.311, 4.554, 3.117], [4.156, 10.455, 3.117], [4.156, 4.554, 3.117], [6.233, 8.852, 3.117], [6.233, 2.951, 3.117], [2.078, 8.852, 3.117], [2.078, 2.951, 3.117], [8.311, 0.0, 5.194], [6.233, 7.249, 5.194], [8.311, 5.901, 5.194], [6.233, 1.348, 5.194], [4.156, 0.0, 5.194], [2.078, 7.249, 5.194], [4.156, 5.901, 5.194], [2.078, 1.348, 5.194], [4.21, 10.341, 7.157], [8.287, 10.425, 7.204], [0.016, 4.53, 7.208], [4.096, 4.538, 7.259], [2.052, 8.866, 7.252], [6.227, 2.935, 7.36], [2.074, 2.842, 7.387], [6.26, 8.71, 7.431], [8.204, 6.014, 9.155], [3.912, 6.048, 9.199], [4.298, 11.427, 9.314], [0.137, 11.659, 9.308], [6.364, 1.174, 9.488], [2.312, 1.175, 9.544], [1.878, 7.547, 9.592], [6.06, 7.182, 9.688], [0.032, 4.166, 10.691], [7.471, 9.992, 10.774], [3.574, 4.493, 11.048], [4.502, 9.332, 11.105], [4.588, 2.172, 11.15], [1.529, 9.735, 11.888], [1.48, 2.353, 11.966], [1.598, 6.048, 11.986], [6.89, 8.021, 12.561], [6.95, 11.955, 12.55], [6.832, 4.233, 12.804], [3.747, 11.855, 12.887], [3.694, 8.04, 13.421], [3.701, 4.178, 13.444], [1.145, 11.944, 13.758], [5.384, 2.195, 13.829], [5.299, 6.14, 13.907], [1.199, 8.01, 13.86], [5.472, 9.932, 13.898], [1.246, 4.15, 13.976], [2.816, 2.156, 14.649], [2.816, 9.946, 14.672], [2.792, 6.1, 14.769], [8.006, 2.129, 15.042], [8.017, 10.008, 15.065], [7.981, 6.1, 15.1], [5.261, 4.116, 15.832], [5.242, 8.065, 15.848], [5.231, 11.972, 15.749], [2.119, 4.091, 16.297], [2.097, 8.074, 16.278], [2.055, 11.97, 16.249], [7.958, 4.1, 17.014], [7.943, 8.064, 17.017], [7.919, 11.976, 16.99], [3.683, 2.109, 16.997], [3.694, 6.086, 17.068], [3.681, 10.044, 17.014], [1.211, 2.121, 17.765], [1.212, 6.088, 17.762], [1.211, 10.026, 17.764], [6.376, 2.128, 18.207], [6.39, 6.088, 18.218], [6.369, 10.032, 18.21], [3.638, 4.086, 18.933], [3.645, 8.076, 18.936], [3.637, 11.98, 18.938], [0.491, 4.114, 19.384], [0.496, 8.059, 19.377], [0.483, 11.969, 19.369], [6.333, 4.113, 20.118], [6.334, 8.065, 20.126], [6.331, 11.968, 20.137], [2.064, 2.137, 20.14], [2.087, 6.091, 20.114], [2.079, 10.012, 20.131], [7.907, 2.133, 20.85], [7.93, 6.102, 20.857], [7.929, 10.002, 20.874], [4.778, 2.132, 21.347], [4.788, 6.107, 21.328], [4.778, 10.017, 21.376]]}, "structure_relaxed_in_r2scan": {"lattice_angstrom": [[8.311, 0.0, 0.0], [0.0, 11.803, 0.0], [-1.152, -0.194, 40.264]], "species": ["Zr", "Zr", "Zr", "V", "V", "V", "Si", "Si", "Si", "Si", "Si", "Si", "V", "V", "V", "Zr", "Zr", "Zr", "Zr", "Zr", "Zr", "In", "Zr", "In", "As", "As", "As", "As", "In", "In", "As", "As", "Al", "As", "Al", "Al", "Al", "As", "As", "As", "In", "As", "As", "In", "In", "In", "Al", "Al", "Al", "Al", "As", "As", "As", "As", "As", "As", "As", "As", "In", "In", "In", "In", "Al", "As", "Al", "As", "Al", "As", "Al", "As", "As", "As", "As", "As", "In", "In", "In", "In", "Al", "As", "Al", "As", "Al", "As", "Al", "As", "As", "As", "As", "As", "In", "In", "In", "In", "Al", "As", "Al", "As", "Al", "As", "Al", "As", "As", "As", "As", "As", "In", "In", "In", "In", "Al", "Al", "Al", "Al", "As", "As", "As", "As", "As", "As", "As", "In", "Zr", "Zr", "Zr", "Zr", "Zr", "Zr", "Zr", "In", "V", "V", "Si", "Si", "Si", "Si", "Si", "Si", "V", "V", "V", "Zr", "Zr", "Zr", "Zr", "Zr", "Zr", "V", "V", "V", "Si", "Si", "Si", "Si", "Si", "Si", "V", "V", "V", "Zr", "Zr", "Zr", "Zr", "Zr", "Zr", "V", "V", "V", "Si", "Si", "Si", "Si", "Si", "Si", "V", "V", "V", "Zr", "Zr", "Zr"], "cartesian_positions_angstrom": [[3.229, 0.34, -18.222], [3.26, 8.244, -18.187], [3.246, 4.353, -18.21], [0.11, 4.35, -17.834], [0.061, 8.246, -17.771], [0.077, 0.324, -17.744], [5.931, 4.381, -17.045], [5.922, 8.238, -17.014], [1.665, 2.326, -17.099], [1.665, 6.351, -17.012], [1.662, 10.136, -16.987], [5.944, 0.365, -16.938], [7.548, 2.362, -16.501], [7.509, 6.341, -16.3], [7.533, 10.14, -16.19], [4.307, 10.209, -15.834], [4.304, 6.258, -15.772], [4.314, 2.433, -15.832], [1.567, 4.319, -15.3], [1.608, 0.344, -15.242], [1.424, 8.238, -14.958], [6.604, 3.885, -14.376], [6.668, 0.6, -14.288], [6.317, 8.414, -14.173], [4.034, 0.428, -14.041], [8.326, 5.908, -13.854], [3.935, 4.598, -13.632], [0.163, 10.41, -13.62], [2.036, 2.544, -13.137], [3.523, 9.49, -12.957], [6.293, 1.244, -11.565], [2.098, 7.423, -11.624], [4.077, 5.93, -11.489], [6.063, 7.458, -11.562], [4.221, 11.621, -11.347], [8.216, 6.266, -11.419], [8.285, 11.652, -11.324], [2.103, 1.104, -11.037], [8.278, 4.642, -9.486], [4.174, 4.552, -9.416], [6.262, 2.926, -9.504], [8.311, 10.319, -9.274], [4.168, 10.462, -9.168], [2.15, 8.819, -9.37], [6.165, 8.835, -9.312], [2.043, 3.033, -9.28], [8.304, 5.882, -7.302], [4.162, 5.87, -7.292], [8.301, 11.797, -7.282], [4.167, 11.864, -7.207], [6.252, 1.402, -7.328], [2.083, 7.215, -7.285], [6.229, 7.214, -7.26], [2.057, 1.372, -7.242], [8.311, 10.455, -5.194], [8.311, 4.554, -5.194], [4.156, 10.455, -5.194], [4.156, 4.554, -5.194], [6.233, 8.852, -5.194], [6.233, 2.951, -5.194], [2.078, 8.852, -5.194], [2.078, 2.951, -5.194], [8.311, 0.0, -3.117], [6.233, 7.249, -3.117], [8.311, 5.901, -3.117], [6.233, 1.348, -3.117], [4.156, 0.0, -3.117], [2.078, 7.249, -3.117], [4.156, 5.901, -3.117], [2.078, 1.348, -3.117], [8.311, 10.455, -1.039], [8.311, 4.554, -1.039], [4.156, 10.455, -1.039], [4.156, 4.554, -1.039], [6.233, 8.852, -1.039], [6.233, 2.951, -1.039], [2.078, 8.852, -1.039], [2.078, 2.951, -1.039], [8.311, 0.0, 1.039], [6.233, 7.249, 1.039], [8.311, 5.901, 1.039], [6.233, 1.348, 1.039], [4.156, 0.0, 1.039], [2.078, 7.249, 1.039], [4.156, 5.901, 1.039], [2.078, 1.348, 1.039], [8.311, 10.455, 3.117], [8.311, 4.554, 3.117], [4.156, 10.455, 3.117], [4.156, 4.554, 3.117], [6.233, 8.852, 3.117], [6.233, 2.951, 3.117], [2.078, 8.852, 3.117], [2.078, 2.951, 3.117], [8.311, 0.0, 5.194], [6.233, 7.249, 5.194], [8.311, 5.901, 5.194], [6.233, 1.348, 5.194], [4.156, 0.0, 5.194], [2.078, 7.249, 5.194], [4.156, 5.901, 5.194], [2.078, 1.348, 5.194], [4.2, 10.341, 7.156], [8.282, 10.402, 7.179], [0.016, 4.506, 7.187], [4.082, 4.544, 7.256], [2.052, 8.848, 7.27], [6.205, 2.955, 7.35], [2.07, 2.842, 7.379], [6.247, 8.703, 7.419], [8.205, 5.971, 9.155], [3.919, 6.04, 9.219], [4.267, 11.436, 9.313], [0.071, 11.654, 9.264], [6.346, 1.234, 9.479], [2.24, 1.179, 9.537], [1.881, 7.531, 9.603], [6.084, 7.184, 9.627], [0.024, 4.132, 10.7], [7.516, 10.023, 10.817], [3.608, 4.499, 11.077], [4.559, 9.355, 11.087], [4.505, 2.114, 11.123], [1.597, 9.683, 11.902], [1.448, 2.32, 12.053], [1.52, 6.061, 12.043], [6.904, 8.05, 12.614], [6.946, 11.957, 12.6], [6.84, 4.247, 12.834], [3.734, 11.832, 12.93], [3.673, 8.076, 13.437], [3.668, 4.209, 13.46], [1.154, 11.938, 13.805], [5.352, 2.212, 13.829], [5.276, 6.166, 13.908], [1.201, 8.022, 13.914], [5.461, 9.955, 13.936], [1.238, 4.16, 14.016], [2.81, 2.148, 14.67], [2.788, 9.972, 14.735], [2.782, 6.123, 14.801], [7.992, 2.13, 15.07], [8.008, 10.019, 15.097], [7.976, 6.116, 15.114], [5.273, 4.138, 15.822], [5.246, 8.078, 15.854], [5.237, 11.989, 15.774], [2.136, 4.105, 16.306], [2.117, 8.089, 16.306], [2.066, 11.971, 16.293], [7.976, 4.114, 17.024], [7.959, 8.067, 17.04], [7.934, 11.985, 17.02], [3.689, 2.131, 17.007], [3.705, 6.096, 17.08], [3.696, 10.046, 17.044], [1.216, 2.132, 17.779], [1.224, 6.09, 17.786], [1.213, 10.029, 17.789], [6.392, 2.144, 18.224], [6.41, 6.09, 18.24], [6.391, 10.034, 18.238], [3.656, 4.1, 18.929], [3.667, 8.075, 18.94], [3.646, 11.992, 18.945], [0.509, 4.124, 19.391], [0.515, 8.061, 19.382], [0.511, 11.979, 19.374], [6.355, 4.121, 20.124], [6.359, 8.069, 20.136], [6.363, 11.979, 20.153], [2.075, 2.152, 20.142], [2.1, 6.1, 20.12], [2.09, 10.01, 20.131], [7.92, 2.145, 20.852], [7.95, 6.103, 20.862], [7.954, 9.995, 20.869], [4.801, 2.148, 21.357], [4.807, 6.116, 21.324], [4.804, 10.022, 21.359]]}}], "notes_on_the_results": {"notes": ["in its cell the two crystals have mixed, so the interface isn't abrupt: the barrier there is that of the mixed layer found, and not of the contact's own crystal and face, and the interface energy includes the heat of that reaction, as far as this thin cell and short search let it go", "the search could add or remove atoms at the chemical potentials given, as if from a reservoir, and the interface energy includes what that gained; had the two crystals been their only source, with pure elements left over or the alloy's proportions shifted, the same cells would give 2.11 J/m², or less if those elements reacted in turn"]}, "run_times": ["structure search with the learned potential PET-MAD (180 atoms): 1,108 s on 16 vCPUs (AMD EPYC).", "r²SCAN relaxation in our DFT code (180 atoms): 300 s on 16 vCPUs (AMD EPYC).", "r²SCAN single point in our DFT code (180 atoms): 407 s on 60 vCPUs (AMD EPYC)."]}